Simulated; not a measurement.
{"formula": "BaLaRh4", "space_group": "F-43m", "property": "phonon-limited electrical resistivity", "method": {"name": "Harmonic phonons and their coupling to the electrons by linear response in r²SCAN, without spin–orbit coupling, and then the Boltzmann equation, whose result our own script scales to the converged plasma energy", "program": "dft", "known_error": "In our tests it gave 0.35 to 1.6 times the measured resistivities of 37 compounds, and typically 0.85 times."}, "notes": ["The mesh of phonons stands for a supercell 13 Å wide. The electrons' smearing of 0.4 eV, with which the phonons were calculated, can hide a weak charge-density wave. For the sums over the Fermi surface, the phonons and their coupling were interpolated onto a much denser mesh.", "The wire is a square one along an edge of the cubic cell, whose walls scatter every electron diffusely. Wires in other directions may differ: in our two tests on cubic metals, they gave up to 7% more in NiAl, and about twice as much in ReO₃.", "In our tests on 20 superconductors, λ in r²SCAN was typically 1.5 times the value inferred from experiment."], "caution": "Some of these results are doubtful; see the notes after them.", "values": {"resistivity_300K_microohm_cm": 37, "resistivity_rise_300K_percent_per_K": 0.35, "resistivity_77K_microohm_cm": 7.2, "resistivity_of_8nm_wire_along_best_of_three_axes_300K_microohm_cm": 56, "current_weighted_mean_free_path_300K_nm": 4.3, "drude_lifetime_300K_fs": 7.9, "electronic_thermal_conductivity_by_wiedemann_franz_300K_W_per_m_K": 20, "plasma_energy_eV": 4.1, "root_mean_square_fermi_speed_1e6_m_per_s": 0.43, "states_of_both_spins_at_fermi_level_per_eV_per_atom": 0.65, "electron_phonon_coupling_lambda": 0.5, "transport_electron_phonon_coupling": 0.52, "phonon_energy_below_which_half_of_the_transport_coupling_lies_meV": 12, "phonon_energy_below_which_half_of_the_resistivity_at_77K_lies_meV": 11}, "structure": {"cell": {"a": 7.741}, "sites": [["Ba", "4a", 0, 0, 0], ["La", "4c", 0.25, 0.25, 0.25], ["Rh", "16e", 0.6247, 0.6247, 0.6247]], "relaxed_in": "r²SCAN", "starting_structure": "a calculated one from the Alexandria database"}, "ground_state": {"method": "r²SCAN", "program": "dft", "energy_above_hull_meV_per_atom": 21, "magnetic_order": "none"}, "notes_on_the_results": {"notes": ["The density of states is averaged over much less than 0.1 eV, and a mean over that range differs from it.", "In μΩ cm, the resistivity is 1207 times the transport coupling, λ_tr, over the square of the plasma energy in eV, times 0.98 for how fully 300 K excites the phonons, and times 1.00 for the rest: the current favours the states that scatter least, and the bands change within kT of the Fermi level. The rise with temperature and the value at 77 K are by Ziman's formula, which at 77 K lay 10 to 80% above the full Boltzmann equation in our tests.", "The mean free path isn't scaled to the converged plasma energy, and its convergence with the mesh for the Fermi surface wasn't checked. With an eighth of the points on the mesh for the Fermi surface, the resistivity comes out 1% lower, and the wire's differs by under 1%. The full mesh's density of states is within 3% of the converged one. The phonons' own mesh wasn't refined. At q = (0.5, 0.5, 0.5) in the reciprocal axes of the cell that is given, where a distortion would double the primitive cell, the phonons are merely interpolated, so an instability there could be missed."]}, "run_times": {"this_property": ["r²SCAN single point, 2 runs (6 atoms): 6 s (5×5×5 k-mesh) and 7 s (9×9×9 k-mesh) on 4 vCPUs (Intel Xeon).", "r²SCAN relaxation (6 atoms, 7×7×7 k-mesh, 2 steps): 6 s on 4 vCPUs (Intel Xeon 6975P-C).", "r²SCAN DFPT electron–phonon coupling with its ground state, Boltzmann resistivity and Eliashberg equations (6 atoms, 432 k-points, 16-point q-mesh, 8,192-point fine k- and q-mesh): 19 min on 16 vCPUs (Intel Xeon).", "Together these used 5.1 vCPU-hours."]}}